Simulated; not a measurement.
{"formula": "HgCrSeO6", "space_group": "C2", "property": "band gap", "method": {"name": "HSE06, without phonons or spin–orbit coupling, but for the values that name the coupling", "program": "dft", "known_error": "In our tests on 44 magnetic insulators of 3d metals, HSE06 missed the measured gap, mostly an edge of absorption, by 0.7 eV on average, and was usually too wide."}, "notes": ["Whether the gap is direct is judged in the zone of the magnetic cell, which is 4 times as large as the crystal's primitive cell and folds its bands.", "That is with the moments along c, and is only an estimate, since a magnet's band edges may be other states in the two methods.", "The remaining notes are on the crystal's structure and ground state.", "r²SCAN can choose the wrong magnetic order, or give one to a crystal that really has none."], "structure": {"cell": {"a": 4.994, "b": 8.476, "c": 4.955, "beta": 93.35}, "sites": [["Hg", "2a", 0, 0, 0], ["Cr", "2b", 0, 0.6733, 0.5], ["Se", "2b", 0, 0.3282, 0.5], ["O", "4c", 0.1294, 0.489, 0.7044], ["O", "4c", 0.1857, 0.189, 0.7075], ["O", "4c", 0.208, 0.8063, 0.7094]], "relaxed_in": "r²SCAN", "starting_structure": "a calculated one from the Alexandria database"}, "values": {"band_gap_eV": 2.39, "gap_type": "direct", "least_direct_gap_eV": 2.39, "band_gap_with_spin_orbit_eV": 2.38}, "ground_state": {"method": "r²SCAN", "program": "dft", "energy_above_hull_meV_per_atom": 87, "band_gap_eV": 0.7, "band_gap_with_spin_orbit_eV": 0.69, "magnetic_order": "antiferromagnetic"}, "notes_on_the_results": {"notes": ["The gap with spin–orbit coupling is HSE06's, less the 0.01 eV that the coupling takes from the gap in r²SCAN on this structure."]}, "run_times": {"this_property": ["HSE06 single point with band energies (36 atoms, 18 k-points, bands at 4 k-points, spin-polarised): 2.0 min on 16 vCPUs (AMD EPYC)."]}}